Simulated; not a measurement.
{"formula": "Bi2MgO6", "space_group": "P4_2/mnm", "property": "phonon spectrum", "method": {"name": "harmonic phonons by finite displacements in r²SCAN", "program": "The DFT code for the forces and phonopy 4.13 for the dynamical matrices, with our own scripts for the force constants, their interpolation and the sums", "known_error": "In our tests of r²SCAN on insulators without moments, the highest optical frequency at Γ, without any longitudinal shift, was typically 1.3% from the measured one (91 crystals) and the entropy at 298 K 1.2% (62), with nine in ten within about 6 and 4%, but one soft polar mode was 30% too low. Those tests had phonopy's usual interpolation, and not this one, which hasn't been tested against measurement. It's least sure for the softest sound waves, which it can make too stiff or too soft, and so for the displacements, above all in layers, chains or molecules."}, "notes": ["The force constants are from frozen waves at 8 distinct wavevectors, on a superlattice that is at least 13 Å across.", "The sums over the modes are given whether or not the crystal survives to each temperature, and leave out anharmonicity and thermal expansion.", "An instability between the calculated wavevectors could be missed, as could a weak one to a uniform strain.", "The Debye temperature is that of a Debye spectrum with the same mean frequency, and can lie far from the usual one, which rests on the sound waves.", "The vibrations are calculated without spin–orbit coupling, which can shift them with such heavy atoms.", "The remaining notes are on the crystal's structure and ground state.", "The ground state's two gaps alone don't show whether spin–orbit coupling has inverted the bands."], "caution": "Some of these results are doubtful; see the notes after them.", "structure": {"cell": {"a": 4.843, "c": 9.762}, "sites": [["Bi", "4e", 0, 0, 0.333], ["Mg", "2a", 0, 0, 0], ["O", "4f", 0.3035, 0.3035, 0], ["O", "8j", 0.3075, 0.3075, 0.3344]], "relaxed_in": "r²SCAN", "starting_structure": "a calculated one from the Materials Project"}, "values": {"has_imaginary_modes": false, "highest_frequency_cm-1": 684, "optical_frequencies_at_gamma_cm-1": [68, 68, 83, 124, 129, 129, 152, 154, 154, 175, 189, 194, 194, 210, 210, 213, 222, 222, 262, 271, 271, 298, 298, 298, 310, 323, 331, 419, 419, 429, 456, 456, 476, 476, 482, 495, 530, 531, 531, 532, 532, 537, 545, 545, 580, 580, 601, 613, 626, 662, 674], "frequencies_at_zone_boundary_cm-1": {"Z": [47, 47, 47, 47, 97, 97, 111, 111, 125, 125, 159, 159, 184, 184, 195, 195, 207, 207, 224, 224, 230, 230, 270, 270, 296, 296, 314, 314, 327, 327, 431, 431, 442, 442, 482, 482, 489, 489, 529, 529, 530, 530, 533, 533, 546, 546, 581, 581, 590, 590, 620, 620, 671, 671], "A": [62, 62, 70, 70, 106, 106, 121, 121, 142, 142, 182, 182, 195, 195, 204, 204, 209, 209, 210, 210, 233, 233, 240, 240, 298, 298, 322, 322, 347, 347, 436, 436, 451, 451, 452, 452, 469, 469, 486, 486, 488, 488, 529, 529, 540, 540, 549, 549, 625, 625, 662, 662, 673, 673], "M": [64, 64, 68, 68, 98, 98, 118, 118, 131, 131, 195, 195, 201, 201, 204, 204, 206, 206, 209, 209, 228, 228, 250, 250, 291, 291, 333, 333, 342, 342, 425, 425, 458, 458, 461, 461, 463, 463, 480, 480, 487, 487, 532, 532, 539, 539, 549, 549, 626, 626, 659, 659, 674, 674], "X": [79, 79, 107, 107, 113, 113, 121, 121, 129, 129, 161, 161, 182, 182, 189, 189, 198, 198, 238, 238, 260, 260, 262, 262, 277, 277, 316, 316, 338, 338, 410, 410, 440, 440, 448, 448, 464, 464, 475, 475, 487, 487, 546, 546, 569, 569, 572, 572, 625, 625, 648, 648, 670, 670], "R": [87, 87, 102, 102, 113, 113, 122, 122, 150, 150, 155, 155, 178, 178, 183, 183, 206, 206, 226, 226, 253, 253, 266, 266, 279, 279, 305, 305, 348, 348, 426, 426, 436, 436, 445, 445, 461, 461, 476, 476, 486, 486, 552, 552, 566, 566, 569, 569, 624, 624, 654, 654, 667, 667]}, "dispersion_cm-1": {"(ζ, 0, 0)": {"ζ = 0": [0, 0, 0, 68, 68, 83, 124, 129, 129, 152, 154, 154, 175, 189, 194, 194, 210, 210, 213, 222, 222, 262, 271, 271, 298, 298, 298, 310, 323, 331, 419, 419, 429, 456, 456, 476, 476, 482, 495, 530, 531, 531, 532, 532, 537, 545, 545, 580, 580, 601, 613, 626, 662, 674], "ζ = 1/4*": [48, 73, 73, 78, 87, 109, 119, 122, 134, 138, 146, 165, 177, 190, 191, 202, 208, 219, 225, 232, 244, 253, 262, 274, 288, 288, 304, 322, 326, 335, 415, 416, 448, 451, 455, 456, 471, 477, 485, 490, 495, 504, 544, 550, 556, 558, 573, 578, 615, 618, 624, 629, 659, 676], "ζ = 1/2": [79, 79, 107, 107, 113, 113, 121, 121, 129, 129, 161, 161, 182, 182, 189, 189, 198, 198, 238, 238, 260, 260, 262, 262, 277, 277, 316, 316, 338, 338, 410, 410, 440, 440, 448, 448, 464, 464, 475, 475, 487, 487, 546, 546, 569, 569, 572, 572, 625, 625, 648, 648, 670, 670]}, "(ζ, ζ, 0)": {"ζ = 0": [0, 0, 0, 68, 68, 83, 124, 129, 129, 152, 154, 154, 175, 189, 194, 194, 210, 210, 213, 222, 222, 262, 271, 271, 298, 298, 298, 310, 323, 331, 419, 419, 429, 456, 456, 476, 476, 482, 495, 530, 531, 531, 532, 532, 537, 545, 545, 580, 580, 601, 613, 626, 662, 674], "ζ = 1/4": [45, 65, 65, 96, 110, 113, 117, 125, 132, 138, 146, 176, 177, 192, 196, 201, 207, 213, 228, 229, 231, 247, 270, 272, 279, 290, 316, 326, 329, 342, 408, 422, 437, 445, 453, 460, 461, 478, 479, 484, 488, 528, 531, 535, 547, 555, 569, 574, 619, 628, 638, 660, 663, 677], "ζ = 1/2": [64, 64, 68, 68, 98, 98, 118, 118, 131, 131, 195, 195, 201, 201, 204, 204, 206, 206, 209, 209, 228, 228, 250, 250, 291, 291, 333, 333, 342, 342, 425, 425, 458, 458, 461, 461, 463, 463, 480, 480, 487, 487, 532, 532, 539, 539, 549, 549, 626, 626, 659, 659, 674, 674]}, "(0, 0, ζ)": {"ζ = 0": [0, 0, 0, 68, 68, 83, 124, 129, 129, 152, 154, 154, 175, 189, 194, 194, 210, 210, 213, 222, 222, 262, 271, 271, 298, 298, 298, 310, 323, 331, 419, 419, 429, 456, 456, 476, 476, 482, 495, 530, 531, 531, 532, 532, 537, 545, 545, 580, 580, 601, 613, 626, 662, 674], "ζ = 1/4*": [25, 25, 52, 63, 63, 91, 123, 127, 127, 136, 156, 156, 172, 194, 194, 204, 205, 208, 208, 223, 223, 252, 270, 270, 297, 297, 304, 316, 321, 333, 424, 424, 450, 450, 479, 479, 482, 492, 493, 529, 530, 530, 533, 533, 540, 546, 546, 582, 586, 600, 620, 624, 665, 675], "ζ = 1/2": [47, 47, 47, 47, 97, 97, 111, 111, 125, 125, 159, 159, 184, 184, 195, 195, 207, 207, 224, 224, 230, 230, 270, 270, 296, 296, 314, 314, 327, 327, 431, 431, 442, 442, 482, 482, 489, 489, 529, 529, 530, 530, 533, 533, 546, 546, 581, 581, 590, 590, 620, 620, 671, 671]}}, "density_of_states": {"bin_width_cm-1": 40, "percent_of_modes": [0, 5, 7, 8, 9, 10, 7, 5, 5, 0, 5, 11, 6, 8, 4, 5, 6, 0]}, "mean_frequency_cm-1": 345, "mean_frequency_by_element_cm-1": {"Bi": 154, "Mg": 308, "O": 414}, "debye_temperature_of_the_mean_frequency_K": 661, "widest_gap_cm-1": 58, "branch_groups": [{"branches": 30, "range_cm-1": [0, 350], "kinetic_energy_percent": {"O": 44, "Bi": 38, "Mg": 18}}, {"branches": 24, "range_cm-1": [408, 684], "kinetic_energy_percent": {"O": 94}}], "zero_point_energy_meV_per_atom": 64.1, "vibrational_free_energy_meV_per_atom": {"50 K": 64, "100 K": 62, "200 K": 53, "298 K": 36, "600 K": -53, "1000 K": -226}, "vibrational_entropy_J_per_K_mol_atoms": {"50 K": 1.4, "100 K": 5.1, "200 K": 13.1, "298 K": 20.1, "600 K": 35.2, "1000 K": 47.4}, "isochoric_heat_capacity_J_per_K_mol_atoms": {"50 K": 3.1, "100 K": 8.1, "200 K": 15.4, "298 K": 19.3, "600 K": 23.2, "1000 K": 24.3}, "isochoric_specific_heat_at_298_K_J_per_g_K": 0.323, "mean_on_site_force_constant_N_per_m": {"Bi": 431, "Mg": 148, "O": 189}, "rms_displacement_along_one_axis_at_298_K_Å": {"Bi": 0.06, "Mg": 0.075, "O": 0.086}, "rms_displacement_along_one_axis_at_0_K_Å": {"Bi": 0.027, "Mg": 0.05, "O": 0.058}, "rms_displacement_by_axis_at_298_K_Å": {"Bi": {"c": 0.053, "perpendicular to c": 0.063}, "Mg": {"c": 0.066, "perpendicular to c": 0.079}, "O": {"c": 0.07, "perpendicular to c": 0.093}}}, "ground_state": {"method": "r²SCAN", "program": "dft", "energy_above_hull_meV_per_atom": 14, "magnetic_order": "none"}, "notes_on_the_results": {"notes": ["For the interpolation, each force constant is shared among its pair's periodic images, with weights that fall as the seventh power of their distance, and the shares are then adjusted to meet Born and Huang's conditions of rotational invariance and zero stress. That leaves the modes at the superlattice's own wavevectors as they were calculated.", "With so small a gap the electrons are smeared by 0.15 eV, as a metal's are, which can put some of them across it.", "The band gap in r²SCAN is too small for Born charges, so the LO–TO splitting is left out near Γ, and the top of each band of modes may be too low. So may the highest frequency, and any gap between the bands may be too wide or not be real.", "The zone's boundary is listed only where a wave doubles the cell. The softest mode there has 85% of its kinetic energy on Bi and 12% on O, and moves the atoms mostly perpendicular to c. Bi moves furthest.", "The dispersion's lines are in the reciprocal axes of the conventional cell, and run from Γ up to the wave that doubles the primitive cell. A point with * is interpolated, which is least sure for the lowest branches, and can make a real mode imaginary, or an imaginary one real. Without the LO–TO splitting, its longitudinal modes may be too low at ζ = 0, and any interpolated point is less sure.", "The remaining notes are on the crystal's structure and ground state.", "In r²SCAN, a gap as narrow as this crystal's is often half the real one, or less."]}, "run_times": {"this_property": ["r²SCAN single point, 60 runs: from 14 s (18 atoms, 512 k-points) to 6.5 min (72 atoms, 128 k-points) on 16 vCPUs, summing to 2.6 h.", "phonopy, phonon spectrum and thermal properties from given force constants (18 atoms): 2 s on 4 vCPUs (AMD EPYC).", "phonopy, phonon spectrum and thermal properties from given force constants (18 atoms): 2 s on 1 vCPU (Intel Xeon).", "phonopy, phonon density of states from given force constants (18 atoms): 1 s on 1 vCPU (Intel Xeon).", "phonopy, phonon dispersion from given force constants (18 atoms): 1 s on 1 vCPU (Intel Xeon).", "Together these used 42 vCPU-hours."]}}